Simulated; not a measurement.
{"formula": "Cs2CuNbS4", "space_group": "Fddd", "property": "Bader charges", "method": {"name": "r²SCAN+rVV10, with Bader's analysis of the density", "program": "our DFT code", "known_error": "In our tests on over 100 crystals, our DFT code's and VASP's mean charges of an element differed by 0.01 e in the median, and by about 0.3 e at most, in perchlorates, where our DFT code's match a calculation with all the electrons."}, "notes": ["A Bader charge is not an oxidation state: in a salt it's usually smaller, and in an alloy it also counts how the atoms share the space.", "Our own script averages the atoms' charges, and gives any maximum of the density on a bond between two like atoms of a non-metal or metalloid to those atoms.", "The remaining notes are on the crystal's structure and ground state.", "r²SCAN+rVV10 puts Cu's and Ag's filled d levels too high, so such a compound's gap is typically 0.6 to 1.1 eV too narrow, and can close."], "structure": {"origin_choice": 2, "cell": {"a": 5.581, "b": 14.055, "c": 24.314}, "sites": [["Cs", "16g", 0.125, 0.125, 0.3008], ["Cu", "8a", 0.125, 0.125, 0.125], ["Nb", "8b", 0.125, 0.125, 0.625], ["S", "32h", 0.1212, 0.281, 0.8227]], "relaxed_in": "r²SCAN+rVV10", "starting_structure": "a calculated one from the Alexandria database"}, "values": {"mean_charges_e": {"Cs": 0.83, "Cu": 0.46, "Nb": 1.86, "S": -1.0}, "mean_basin_volumes_Å3": {"Cs": 38.1, "Cu": 13.8, "Nb": 14.1, "S": 33.6}}, "ground_state": {"method": "r²SCAN+rVV10", "program": "our DFT code", "energy_above_hull_meV_per_atom": 0, "magnetic_order": "none"}, "run_times": {"this_property": ["Our DFT code, r²SCAN+rVV10 single point with Bader charges (16 atoms, 80 k-points): 27 s on 16 vCPUs (Intel Xeon)."]}}